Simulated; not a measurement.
{"formula": "Rb2PbThSe4", "space_group": "P2/m", "property": "band gap under pressure", "method": {"name": "r²SCAN+rVV10, from cells of slightly less and more volume with the shape and atoms relaxed, at 0 K", "program": "dft", "known_error": "In our tests of r²SCAN on nine mostly stiff crystals without moments, the gap's dE/d ln V was on average 1.0 eV from the measured one and its dE/dP 7 meV per GPa, though a soft crystal's error per GPa can be many times that."}, "notes": ["The slopes leave out spin–orbit coupling, which can change them."], "caution": "The crystal's structure or ground state is in some doubt; see the notes after the results.", "structure": {"cell": {"a": 7.649, "b": 4.393, "c": 8.235, "beta": 107.54}, "sites": [["Rb", "1a", 0, 0, 0], ["Rb", "1e", 0.5, 0.5, 0], ["Pb", "1f", 0, 0.5, 0.5], ["Th", "1g", 0.5, 0, 0.5], ["Se", "2m", 0.2542, 0, 0.7057], ["Se", "2n", 0.2792, 0.5, 0.2973]], "relaxed_in": "r²SCAN+rVV10", "starting_structure": "a calculated one from the Alexandria database"}, "values": {"gap_slope_with_pressure_meV_per_GPa": -98.7, "gap_slope_with_log_volume_eV": 3.57, "least_direct_gap_slope_with_log_volume_eV": 2.59, "hydrostatic_bulk_modulus_GPa": 36.2}, "ground_state": {"method": "r²SCAN+rVV10", "program": "dft", "energy_above_hull_meV_per_atom": 0, "band_gap_eV": 1.94, "band_gap_with_spin_orbit_eV": 1.89, "magnetic_order": "none"}, "notes_on_the_results": {"notes": ["With 2% less and more volume (steps of 0.02 in ln V), and the shape and atoms relaxed, the pressure changes by +0.76 and −0.69 GPa, which is a bulk modulus of 36.2 GPa. Each 1% of volume changes a by 0.30%, b by 0.29% and c by 0.40%, and the angles too.", "The r²SCAN+rVV10 gap changes by −73 meV when squeezed and by +70 meV when stretched, so dE/d ln V is 3.57 eV and dE/dP is −98.7 meV per GPa.", "The least direct gap changes by −53 meV when squeezed and by +50 meV when stretched, so its dE/d ln V is 2.59 eV and its dE/dP is −71.4 meV per GPa.", "The remaining notes are on the crystal's structure and ground state.", "Spin–orbit coupling narrows the gap in r²SCAN+rVV10 little, if at all. In our tests on such compounds of Pb, Bi or Po, that gap was typically 20 to 30% narrower than HSE06's, which may itself be too wide."]}, "run_times": {"this_property": ["r²SCAN+rVV10 relaxation in a fixed cell, 7 runs (8 atoms, 144 k-points): from 12 s (1 step) to 34 s (3 steps) on 16 vCPUs (Intel Xeon), summing to 2.4 min.", "r²SCAN+rVV10 single point with band energies, 2 runs (8 atoms, 36 k-points): 21 s (bands at 47 k-points) and 27 s (bands at 62 k-points) on 4 vCPUs (Intel Xeon).", "r²SCAN+rVV10 single point with band energies (8 atoms, 36 k-points, bands at 62 k-points): 7 s on 16 vCPUs (Intel Xeon).", "Together these used 43 vCPU-minutes."]}}